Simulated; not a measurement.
{"formula": "K4InI5", "space_group": "I4/mmm", "property": "refractive index and optical absorption", "method": {"name": "r²SCAN+rVV10 by independent particles, moved to HSE06's gap, without excitons, local fields, phonons or spin–orbit coupling", "program": "dft", "known_error": "In our tests on 54 crystals with direct gaps over 1.2 eV, it missed the refractive index measured below the gap by 3% on average, while Abbe numbers were about a quarter too high, and absorption near the edge was often only half the measured."}, "notes": ["If p, d or f levels of I form a band edge, spin–orbit coupling mixes them, which can shrink the spread between polarisations.", "The onsets share the error of HSE06's gap. In our tests on 31 oxides and halides of Zn, Cd, Ga, In, Ge, Sn or Sb, HSE06's gap was nearly always narrower than the measured one, by 0.55 eV on average.", "Coordinates of k are in the reciprocal axes of the conventional cell.", "The remaining notes are on the crystal's structure and ground state.", "The gap of a halide in r²SCAN+rVV10 is typically 25 to 35% too narrow, by our tests."], "caution": "Some of these results are doubtful; see the notes after them.", "structure": {"cell": {"a": 4.934, "c": 34.964}, "sites": [["K", "4e", 0, 0, 0.2], ["K", "4e", 0, 0, 0.4006], ["In", "2a", 0, 0, 0], ["I", "2b", 0, 0, 0.5], ["I", "4e", 0, 0, 0.0996], ["I", "4e", 0, 0, 0.3002]], "relaxed_in": "r²SCAN+rVV10", "starting_structure": "a calculated one from the Alexandria database"}, "values": {"refractive_index_at_long_wavelengths": 1.92, "electronic_permittivity": 3.7, "refractive_index_at_589_nm": 2.05, "refractive_index_at_589_nm_by_polarisation": {"across c": 2.09, "along c": 1.96}, "birefringence_at_long_wavelengths": 0.057, "birefringence_at_589_nm": 0.128, "abbe_number": null, "onset_of_direct_absorption_at_1_per_μm_eV": 2.48, "onset_above_band_gap_eV": 0.0, "onset_of_direct_absorption_at_10_per_μm_eV": 3.42, "direct_absorption_at_589_nm_per_μm": 0, "efficiency_of_an_ideal_solar_cell_0.5_μm_thick_by_direct_absorption_percent": 12.5}, "ground_state": {"method": "r²SCAN+rVV10", "program": "dft", "energy_above_hull_meV_per_atom": 14, "magnetic_order": "none"}, "notes_on_the_results": {"notes": ["Every transition is moved up by 0.35 eV, which makes the least direct gap 2.48 eV, as in HSE06. That is also its band gap.", "The transition across r²SCAN+rVV10's least direct gap, at the zone-boundary point k = (0.5, 0, 0.5), is allowed: its Kane energy 2|p|²/m is 2.08 eV, as a mean over polarisations (3.1 across c and 0.00 along c).", "Some polarisation reaches 1 per μm at 2.48 eV, and at 3.46 eV all of them do, a spread of 0.98 eV. By axis, it is first reached at 2.48 eV across c and 3.46 eV along c.", "Up to 9 eV, the mean ε₂, smoothed by 0.1 eV, has peaks of 2.7 at 3.7 eV, 4.1 at 5.6 eV, 5.5 at 6.9 eV and 4.7 at 7.5 eV.", "The mean index rises by 0.1400 from 656 to 486 nm, for an Abbe number of 7.5, which doesn't count, since the crystal absorbs at or near those wavelengths.", "Sunlight (AM1.5G) offers 6.5 mA/cm² above the band gap of 2.48 eV, of which a film 500 nm thick on a mirror, with no reflection at its front, absorbs 6.2. With only the radiative loss of a perfect absorber with that gap, a film's efficiency would be 12.5%.", "Spin–orbit coupling, which is left out, narrows the least direct gap by 0.08 eV, and may move the onsets by as much."]}, "run_times": {"this_property": ["HSE06 single point with band energies (10 atoms, 25 k-points, bands at 1 k-point): 10 s on 16 vCPUs (AMD EPYC).", "r²SCAN+rVV10 single point with independent-particle optics (10 atoms, 49 k-points, 138 bands, k·p interpolation between the k-points): 51 s on 4 vCPUs (Intel Xeon).", "r²SCAN+rVV10 single point with independent-particle optics (10 atoms, 49 k-points, 1 k-point for the optics, 23 empty bands): 32 s on 4 vCPUs (Intel Xeon).", "Together these used 8.2 vCPU-minutes."]}}